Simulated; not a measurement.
{"formula": "Gd2MoO6", "space_group": "C2/c", "property": "altermagnetism and spin splitting", "method": {"name": "r²SCAN", "program": "dft", "known_error": "Its classing of a given order agreed with a second analysis for all 137 antiferromagnets in our tests, so it is as sure as the calculated order and structure."}, "notes": ["These values belong to the calculated collinear order, which may well not be the real one, and another order would have others.", "The remaining notes are on the crystal's structure and ground state.", "The gap in r²SCAN is typically 20 to 30% too narrow, by our tests.", "r²SCAN can choose the wrong magnetic order, or give one to a crystal that really has none."], "caution": "Some of these results are doubtful; see the notes after them.", "structure": {"cell": {"a": 16.543, "b": 11.182, "c": 5.421, "beta": 108.27}, "sites": [["Gd", "4e", 0, 0.1097, 0.25], ["Gd", "4e", 0, 0.6349, 0.25], ["Gd", "8f", 0.1689, 0.1166, 0.881], ["Mo", "8f", 0.1544, 0.3588, 0.4395], ["O", "8f", 0.073, 0.2367, 0.5862], ["O", "8f", 0.0808, 0.4668, 0.4848], ["O", "8f", 0.092, 0.0175, 0.0795], ["O", "8f", 0.1063, 0.2794, 0.1385], ["O", "8f", 0.2276, 0.2971, 0.7359], ["O", "8f", 0.2337, 0.4469, 0.3618]], "relaxed_in": "r²SCAN", "starting_structure": "a calculated one from the Materials Project"}, "values": {"is_altermagnet": false, "largest_spin_moment_within_a_sphere_μB": 6.85, "best_other_order_less_best_altermagnet_meV_per_magnetic_atom": -0.2}, "ground_state": {"method": "r²SCAN", "program": "dft", "energy_above_hull_meV_per_atom": 0, "magnetic_order": "antiferromagnetic", "kind_of_order_is_decided_in_this_method": false}, "notes_on_the_results": {"notes": ["In the calculated order, spins are opposed in all of the Gd1–Gd1 pairs at 3.66 Å and in half of the Gd1–Gd3 pairs at 3.67 Å. An element's sites are numbered as they come in the structure. The real crystal's pattern can be another.", "It isn't an altermagnet, since an inversion takes one spin's atoms to the other's, which makes the two spins' bands the same at every k-point. Of the orders that were searched, the best altermagnet lies within 0.5 meV per Gd of it, which is too close to rank. That compares the best order of each sort on the structure and k-points of the search's rougher runs, and so leaves out what each gains by relaxing.", "The remaining notes are on the crystal's structure and ground state.", "The magnetic order is undecided, since the lowest states are too close to rank with confidence."]}}